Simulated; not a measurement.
{"formula": "Tl3LaBr6", "space_group": "P2_1/c", "property": "orbital make-up of the electronic states", "method": {"name": "r²SCAN+rVV10, with Löwdin's projections of the states", "program": "our DFT code", "known_error": "In our tests on 61 crystals, our DFT code and VASP agreed within 0.05 eV on a centre and 1 point on a share nine times in ten, but another choice of orbitals often changes a share by 10 to 60% of itself, and typically moves a centre by 0.1 eV, or by 0.3 for an early metal's d and 0.7 for a metal's p."}, "notes": ["Our DFT code projects the states on free atoms' orbitals, made orthogonal by Löwdin's method, and our own script averages over energy, so counts and shares are approximate.", "A shell's centre is the mean energy of the middle 80% of its filled states, over all its element's atoms, and its marks are the means around their 10% and 90% points. Its count includes its share of the bonds, so a formally empty shell has one too.", "Energies are from the valence-band top, and states are counted down to −12 eV, or −17 for Tl 6s, Tl 6p, La 5d and Br 4p. A shell may have gaps between its marks, so its centre is a mean and needn't be a level. Weight in a distant band can pull a mark far out, and the centre too.", "The shares of the highest filled and the lowest empty state are means over any states that are degenerate with them. Those within 0.3 eV can differ, since a flatter band nearby can outweigh that state.", "The rest of the states lies in shells that aren't named, such as most elements' outer s, or in no orbital, as between the atoms. Most metals' empty p shells aren't projected on, so their neighbours' counts and shares take in part of that weight.", "The d shell of La is wide enough to take in part of the neighbours' states, so its weight in the filled states can be too high.", "The f shell of La is empty in the free atom, so its count is mixed in from other states, and its weight in the filled states depends much on the projection.", "r²SCAN puts the empty f levels of La too low, so their share of the lowest empty states can be too high.", "These states are calculated without spin–orbit coupling, which would split Br 4p and Tl 6p.", "The remaining notes are on the crystal's structure and ground state.", "Without spin–orbit coupling, the gap in r²SCAN+rVV10 of a halide of Tl or Pb is typically about 10% too narrow.", "With spin–orbit coupling a gap in r²SCAN+rVV10 is usually too narrow, so it needn't be nearer the real one than the gap without."], "structure": {"cell": {"a": 7.567, "b": 8.669, "c": 12.759, "beta": 120.53}, "sites": [["Tl", "2a", 0, 0, 0], ["Tl", "4e", 0.1932, 0.1002, 0.7399], ["La", "2d", 0.5, 0, 0.5], ["Br", "4e", 0.1218, 0.1623, 0.4463], ["Br", "4e", 0.2734, 0.7078, 0.4202], ["Br", "4e", 0.4217, 0.0667, 0.2546]], "relaxed_in": "r²SCAN+rVV10", "starting_structure": "a calculated one from the Alexandria database"}, "values": {"filled_shells": {"Tl 6s": {"electrons_per_atom": 2.0, "centre_eV": -3.27, "lower_mark_eV": -4.5, "upper_mark_eV": -0.3}, "Tl 6p": {"electrons_per_atom": 0.8, "centre_eV": null, "lower_mark_eV": null, "upper_mark_eV": -1.2}, "La 5d": {"electrons_per_atom": 1.6, "centre_eV": null, "lower_mark_eV": null, "upper_mark_eV": -0.9}, "La 4f": {"electrons_per_atom": 0.2, "centre_eV": -1.08, "lower_mark_eV": -1.9, "upper_mark_eV": -0.3}, "Br 4p": {"electrons_per_atom": 5.4, "centre_eV": -1.49, "lower_mark_eV": -2.8, "upper_mark_eV": -0.6}}, "shares_within_0.3_eV_of_the_valence_band_top_percent": {"Br 4p": 67, "Tl 6s": 27, "La 5d": 2, "Tl 6p": 1, "La 4f": 1, "the rest": 1}, "shares_within_0.3_eV_of_the_conduction_band_bottom_percent": {"La 4f": 87, "Tl 6p": 8, "La 5d": 2, "Br 4p": 2, "the rest": 2}, "shares_of_the_highest_filled_state_percent": {"Br 4p": 67, "Tl 6s": 28, "La 4f": 2, "Tl 6p": 1, "the rest": 1}, "shares_of_the_lowest_empty_state_percent": {"Tl 6p": 51, "La 4f": 26, "La 5d": 10, "Br 4p": 4, "Tl 6s": 1, "the rest": 9}}, "ground_state": {"method": "r²SCAN+rVV10", "program": "our DFT code", "energy_above_hull_meV_per_atom": 60, "magnetic_order": "none"}, "notes_on_the_results": {"notes": ["Part of Tl 6p lies far down, among the s bands, which pull its lower mark down to −13.7 eV, and can pull its centre too, which comes out at −3.86 eV, so neither is given as a value.", "Part of La 5d lies far down, among the s bands, which pull its lower mark down to −13.0 eV, and can pull its centre too, which comes out at −3.08 eV, so neither is given as a value."]}, "run_times": {"this_property": ["Our DFT code, r²SCAN+rVV10 single point with density of states (20 atoms, 36 k-points, 280-point k-mesh for the density of states): 87 s on 16 vCPUs (Intel Xeon)."]}}